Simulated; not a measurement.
{"property": "core-level binding energies and their shifts (XPS)", "surface": "hydroxylated α-Al₂O₃(0001), with 15.3 bridging OH per nm²", "species": "HF (hydrogen fluoride), adsorbed whole. No atom of it is within bonding distance of the surface. It donates 1 hydrogen bond and accepts 2 hydrogen bonds.", "structure_from": "r²SCAN+rVV10 in our DFT code relaxed it, after a search with a learned potential. It's the lowest structure found in which the adsorbate stays whole, and its reactions, which may lead lower, weren't searched for. In that functional it lies at -0.95 eV from the clean slab and the free adsorbate.", "series": ["Core levels after adsorption of the hydrides of C, N, O and F on hydroxylated α-Al₂O₃(0001), with 15.3 bridging OH per nm², changing the element", "Core levels after adsorption of the hydrogen halides on hydroxylated α-Al₂O₃(0001), with 15.3 bridging OH per nm², changing the halogen", "Core levels after adsorption of fluorinating gases on hydroxylated α-Al₂O₃(0001), with 15.3 bridging OH per nm², changing the gas", "Core levels after adsorption of HF on hydroxylated crystalline oxides, changing the oxide", "Core levels after adsorption of HF on hydroxylated Al₂O₃, changing its form and face", "Core levels after adsorption of HF on the metals, nitrides and oxides that meet in selective deposition, changing the surface", "Core levels after adsorption of HF on α-Al₂O₃(0001), changing how the surface is ended"], "slab": "The slab was cut from the bulk crystal, with 4 Al–O₃–Al layers, of which the lowest is held. Each outer Al was replaced by three H. Its back is bare and relaxed. Here its cell has 49 Al, 84 O, 22 H and F in all, on 1.37 nm², which makes 0.73 of the added species per nm².", "definition": "A binding energy is the energy that takes one electron out of that atom's core shell, with the other electrons relaxed and the nuclei held, as in the main line of an X-ray photoelectron spectrum (XPS). It counts from the clean face's vacuum level, with the substrate's own lines held where they are on the clean face, as spectra are aligned in practice. A measured spectrum counts from the sample's Fermi level, and so lies several eV lower, so it's the distances between the lines here, the substrate's included, that compare with one. A shift is this line less the other, so that a positive one is a higher binding energy. Its initial-state part is the change in the depth of the shell's Kohn–Sham level without a hole, and its final-state part is the rest, which is negative where the hole is better screened. Satellites, multiplets and vibrations are left out.", "method": "Plane-wave PAW DFT in VASP 6.6.1, in r²SCAN, HSE06 and PBEsol, all on that one structure, with a cutoff of 450 eV, real-space projectors, Gaussian smearing of 0.05 eV, the Γ point, and the Coulomb kernel cut off across the vacuum. The PAW files are Al_GW, O, H and F. Each energy is the difference of two self-consistent total energies, with and without the hole (ΔSCF). The hole is spherical and has no spin, and the rest of the core is frozen. The runs have no spin. The electron leaves the slab. Our own classical correction turns the thin slab, with a hole in every cell, into a thick solid with one hole. It treats the hole as a charge in a layered dielectric (after Komsa and Pasquarello, Phys. Rev. Lett. 110, 095505, 2013), whose permittivity is the slab's own answer to a field in r²SCAN. With a hole the bands' fillings are held, with few or no empty bands, so VASP's warnings of too few bands and of their order are expected. The energy is minimised until a step gains under 3 meV, or for at most 16 steps (twice, if those still gain over 30), in PBEsol from the ground state's orbitals, and then in each other functional from the last one's. That aims at the state which grows out of the ground state, though where the hole pulls an empty level down, electrons can drift into it. Charges are Bader's, from critic2, and count the hole's own. They're only a rough guide to a shift, since a hole makes its atom's basin swell, and the border between two atoms of one element moves easily. So a species' gain of Bader electrons overstates what the hole draws from the slab, most of all where its atom is bonded to the surface. A bond here is a distance within about 0.4 Å of the sum of two covalent radii.", "scale": "The calculation gives only differences, so each functional is made to match one measured line of each element, which no shift depends on: F 1s at 694.31 eV in HF gas (as given by Beach, 1985); Al 2p3/2 at 72.7 eV from the Fermi level in aluminium (as given by Preobrajenski et al., 2021), with HSE06 made to match r²SCAN on AlCl3 gas instead; O 1s at 539.9 eV in H2O gas (as given by Ozaki et al., 2016). ", "known_errors": "Our lab check was on OH, water and small molecules on oxides, half of them on TiO₂. r²SCAN missed 14 measured shifts between two lines of one element in one sample by 0.30 eV on average, or 11% of their mean size (HSE06 by 0.31 eV and PBEsol by 0.29 eV), and by 1.1 at most, and had the right sign in 14 of the 14 of 0.2 eV or more. It missed 4 distances between lines of unlike elements by 0.34 eV on average, or 0.16% (HSE06 by 0.26 eV and PBEsol by 0.53 eV), and by 0.5 at most. That met our own marks. It had no case like this one, with such a species on this sort of substrate, so these values' errors may be larger. The scale of Al is set in a metallic crystal, and carries over to other materials less well. On such scales r²SCAN's binding energies of gases were off from measurements by -0.1 to +0.1 eV for Sn, -1.2 to -0.3 eV for Ti, -1.1 to -0.3 eV for Cr, +0.3 to +0.4 eV for Fe and +0.2 to +0.9 eV for Co (at most 0.3%), and no other element was tested. A distance between such a line and another element's has that error too, and shifts between like compounds should be surer. On the molecules by which we chose the PAW files, r²SCAN's shifts differed on average from those of all-electron PySCF, whose whole core relaxes, by 0.03 eV for F (3%; 8 molecules; 0.01 eV in the final-state part alone), 0.15 eV for Al (6%; 6 molecules; 0.09 eV in the final-state part alone) and 0.03 eV for O (2%; 8 molecules; 0.05 eV in the final-state part alone). In tests on a few insulators and semiconductors, a line moved by 0.03 eV on average and 0.16 at most with the holes twice as far apart, at the same coverage (21 holes, in PBEsol); by 0.03 eV on average and 0.10 at most with a thicker slab (9 holes, in PBEsol); by 0.01 eV on average and 0.08 at most with a finer k-mesh (15 holes, in PBEsol); by 0.03 eV on average and 0.13 at most with a cutoff of 600 eV and exact projectors (9 holes, in r²SCAN). Between our thin slabs of one compound, the distance of the substrate's own lines from each other varies by up to about 0.4 eV (0.7 in SrTiO₃). No shift of a surface species from a free molecule was checked against measurements, and such a one also has the error of the face's vacuum level. The lines are for this coverage, and include the field of the species in the other cells. In three PBEsol tests outside metals, a quarter of the coverage moved a line by 0.14 to 0.37 eV, or 14 to 27% of the species' change to the vacuum level. A line also depends on its structure: bonds 0.02 Å shorter moved one molecule's Hf 4f by 0.22 eV.", "substrate": {"about": "Its own lines are of a hole on one atom near the clean slab's middle, which is only 4 Å under its outermost atoms, moved by their initial-state shifts to the mean of that element's atoms there.", "binding_energy_eV": {"Al 2p3/2": {"r²SCAN": 77.52, "HSE06": 77.42, "PBEsol": 77.28}, "O 1s": {"r²SCAN": 534.24, "HSE06": 534.16, "PBEsol": 534.34}}, "standard_deviation_of_those_atoms'_levels_in_r²SCAN_eV": {"Al": 0.13, "O": 0.04}, "electronic_permittivity_in_the_slab's_middle_in_r²SCAN": 3.2, "change_of_the_vacuum_level_from_the_clean_face's_in_r²SCAN_eV": 0.51}, "lines": [{"line": "F 1s", "atom": "F1", "which_is": "F in HF (which has no bond to the surface), bonded to H", "atoms_like_it_with_itself": 1, "bond_lengths_ang": {"H": [1.02]}, "hydrogen_bonds": ["accepted from O, 2.02 Å from the H", "accepted from O, 1.97 Å from the H", "donated to O, 1.38 Å from the H"], "height_over_the_clean_face's_outermost_heavy_atom_ang": 2.1, "binding_energy_eV": {"r²SCAN": 689.75, "HSE06": 689.67, "PBEsol": 689.73}, "shifts": [{"from": "free HF's F bonded to H", "eV": {"r²SCAN": -4.56, "HSE06": -4.64, "PBEsol": -4.58}, "initial-state_part_in_r²SCAN_eV": -2.11, "final-state_part_in_r²SCAN_eV": -2.45}], "in_r²SCAN": {"bader_charge_without_and_with_the_hole_e": [-0.82, 0.01], "species'_gain_of_bader_electrons_with_the_hole": 0.17, "correction_for_the_hole's_images_already_included_eV": 2.42}}], "agreement_of_the_functionals": {"shifts_whose_sign_they_agree_on": 1, "shifts_whose_sign_they_disagree_on": 0, "their_mean_span": "0.09 eV, or 2% of the shifts' mean size"}, "structure": {"about": "In Å, with z along the outward normal. The atoms with lines are numbered, and the rest of the species and the slab's nearest atoms follow.", "cell_ang": [[12.576, 0.0, 0.0], [-6.288, 10.891, 0.0], [0.0, 0.0, 19.0]], "atoms": ["F1 0.00 0.00 0.00", "H 0.51 -0.20 -0.86", "O 1.03 -0.29 -2.13", "H 1.79 0.33 -2.16", "H -1.41 -0.50 -1.28", "H -0.48 1.49 -1.27", "O -1.56 -0.73 -2.20", "O -0.66 1.71 -2.19", "Al -0.42 0.24 -3.40", "Al 1.39 -1.85 -3.06", "O 0.26 -2.94 -2.15", "H 0.63 -3.22 -1.31", "H 3.11 -2.09 -1.29", "O 2.02 2.36 -2.20", "H 2.18 2.58 -1.28", "O 2.93 -2.30 -2.21", "O 3.84 0.16 -2.16"]}, "run_times": ["the ground state of a slab in VASP, in PBEsol and then r²SCAN and then HSE06, with its answer to a field (156 atoms): 1,185 s on 16 vCPUs (Intel Xeon).", "a core hole of a slab in VASP, in PBEsol and then r²SCAN and then HSE06 (156 atoms): 1,153 s on 16 vCPUs (AMD EPYC)."]}